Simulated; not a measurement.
{"formula": "SrPaO2N", "space_group": "I4/mcm", "property": "spin–orbit splittings at the band edges", "method": {"name": "r²SCAN with spin–orbit coupling", "program": "dft", "known_error": "In our tests on 11 semiconductors with no atom heavier than tellurium, r²SCAN's split-off energies were typically 5% under the measured ones (in Carrier and Wei, arXiv:cond-mat/0403409), while its gaps are usually too narrow, and its spin splittings have had only one test against measurement (Sakano et al., arXiv:1205.3005)."}, "notes": ["The bands, and so the gap, were made self-consistent with spin–orbit coupling, with no atom moved.", "The crystal has an inversion, which with time reversal keeps every level twofold, so no band's spins are split.", "Coordinates of k are in the reciprocal axes of the conventional cell.", "The remaining notes are on the crystal's structure and ground state.", "Few compounds of Pa have been made, so a missing competing phase is likelier than usual.", "Where empty 5f levels set the gap, that in r²SCAN can be far narrower than a hybrid functional's, and we haven't tested it against measurement.", "With spin–orbit coupling a gap in r²SCAN is usually too narrow, so it needn't be nearer the real one than the gap without."], "structure": {"cell": {"a": 6.062, "c": 8.697}, "sites": [["Sr", "4b", 0, 0.5, 0.25], ["Pa", "4c", 0, 0, 0], ["O", "8h", 0.1722, 0.6722, 0], ["N", "4a", 0, 0, 0.25]], "relaxed_in": "r²SCAN", "starting_structure": "a calculated one from the Alexandria database"}, "values": {"r²SCAN_gap_without_the_coupling_eV": 2.08, "r²SCAN_gap_with_the_coupling_eV": 1.82, "valence_top_at": "Γ", "conduction_bottom_at": "near k = (0, 0, 0.5)", "valence_spin_splitting_meV": 0, "valence_spin_splitting_coefficient_α_eV_Å": 0, "conduction_spin_splitting_meV": 0, "conduction_spin_splitting_coefficient_α_eV_Å": 0}, "ground_state": {"method": "r²SCAN", "program": "dft", "energy_above_hull_meV_per_atom": 25, "magnetic_order": "none"}, "notes_on_the_results": {"notes": ["Without the coupling, neither edge is a threefold level that lies clear of the other bands, so no split-off energy is given."]}, "run_times": {"this_property": ["r²SCAN+SOC single point with band energies (10 atoms, 75 k-points, with a search for the band edges over many further k-points): 6 s on 16 vCPUs (AMD EPYC)."]}}